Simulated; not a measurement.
{"formula": "Ca3Ga2N4", "space_group": "C2/c", "property": "electronic permittivity and Born charges", "method": {"name": "HSE06 perturbation theory, with the ions held, on the structure from r²SCAN", "program": "dft", "known_error": "In our tests of HSE06 on 19 crystals without moments, the electronic permittivity was typically 2% from the measured one, and at worst 35% too low."}, "notes": ["Those differ slightly, which adds to the error of any difference between the runs, and can by itself fail a check.", "The indices and the reflectance, at normal incidence, hold well below the gap and above the vibrations, and the polarisability is by Clausius and Mossotti's relation. A single permittivity is a mean over directions, and the single index and the reflectance follow from the mean electronic permittivity. The principal indices are listed lowest first, and the birefringence is their spread.", "Tensors have x along a and y in the plane of a and b, and a Born tensor is that of the atom at its site's listed position, with a row for each direction of the field. An element's sites are numbered in the structure's order.", "The structure's stability wasn't tested in HSE06.", "The remaining notes are on the crystal's structure and ground state.", "The gap in r²SCAN is typically 20 to 30% too narrow, by our tests."], "caution": "Some of these results are doubtful; see the notes after them.", "values": {"electronic_permittivity": 5.32, "refractive_index": 2.31, "principal_refractive_indices": [2.262, 2.309, 2.35], "birefringence": 0.088, "reflectance_below_the_gap": 0.156, "electronic_polarisability_Å3_per_formula_unit": 17.3, "electronic_permittivity_tensor": [[5.15, 0, 0.08], [0, 5.52, 0], [0.08, 0, 5.29]], "born_charges_e": [{"site": "Ca1", "mean": 2.29, "tensor": [[2.75, 0, -0.05], [0, 1.9, 0], [0.24, 0, 2.24]]}, {"site": "Ca2", "mean": 2.4, "tensor": [[2.38, 0.19, 0], [0.18, 2.61, -0.08], [-0.04, -0.14, 2.2]]}, {"site": "Ga", "mean": 2.37, "tensor": [[2.02, 0.14, 0.15], [0.33, 2.66, 0.3], [0.08, -0.06, 2.44]]}, {"site": "N1", "mean": -2.94, "tensor": [[-3.21, 0.07, 0.04], [-0.01, -3.1, -0.19], [0.06, -0.13, -2.51]]}, {"site": "N2", "mean": -2.98, "tensor": [[-2.56, 0.05, -0.16], [0, -3.11, -0.33], [-0.23, -0.33, -3.26]]}]}, "structure": {"cell": {"a": 10.628, "b": 8.321, "c": 5.553, "beta": 91.19}, "sites": [["Ca", "4e", 0, 0.1016, 0.25], ["Ca", "8f", 0.1163, 0.3647, 0.5449], ["Ga", "8f", 0.203, 0.1192, 0.9054], ["N", "8f", 0.1178, 0.325, 0.0185], ["N", "8f", 0.158, 0.0812, 0.568]], "relaxed_in": "r²SCAN", "starting_structure": "a measured one from the Crystallography Open Database"}, "ground_state": {"method": "r²SCAN", "program": "dft", "energy_above_hull_meV_per_atom": 0, "magnetic_order": "none"}, "notes_on_the_results": {"notes": ["The field's k-mesh was a little too coarse. So HSE06's response is corrected by two thirds of the change that r²SCAN shows from that mesh to a converged one, since HSE06's electronic permittivity changed by about that share in our tests. Uncorrected, the mean electronic permittivity is 5.26."]}, "run_times": {"this_property": ["HSE06 single point (18 atoms, 24 k-points): 16 s on 16 vCPUs (AMD EPYC).", "HSE06 DFPT permittivity and Born charges with their ground state (18 atoms, 24 k-points): 13 min on 16 vCPUs (AMD EPYC).", "r²SCAN DFPT permittivity and Born charges with their ground state (18 atoms, 24 k-points): 46 s on 16 vCPUs (AMD EPYC).", "r²SCAN DFPT permittivity and Born charges with their ground state (18 atoms, 72 k-points, further k-points of its own for the field's response): 46 s on 16 vCPUs (AMD EPYC).", "Together these used 4.0 vCPU-hours."]}}